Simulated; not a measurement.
{"material": "amorphous Sc₀.₈Nd₀.₂O₁.₂₉N₀.₁₄ on 4H-SiC", "family": "amorphous insulators on GaN and silicon carbide", "design": {"channel": "4H-SiC", "host": "Sc", "guest": "Nd", "share": 0.2, "nitrogen": 0.1}, "what": "one cell of amorphous Sc₀.₈Nd₀.₂O₁.₂₉N₀.₁₄", "formula": "Nd9Sc35N6O57", "method": "Quenched from the melt with the learned potential PET-MAD, which also gave the vibrations, and relaxed with its cell in r²SCAN (our DFT code). The gap with vibrations is from one snapshot, so its difference from the gap at rest is noisy. A gap is at Γ. It passes over one filled level for every 20 anions, and up to as many empty ones that are spread over fewer than ten atoms. The optical permittivity is from r²SCAN in VASP.", "check_against_measurements": {"summary": "Barriers for holes were compared with 18 photoemission values from three groups, mostly of simple oxides on GaN. A change of insulator within one group's values was 0.63 eV off, against 1.03 eV for predicting no change, but among the metal oxides alone it was hardly better than predicting no change. Barriers for electrons failed the same check (1.6 eV off, no better than no change), and oxynitrides, the interface's own dipole and the other properties are unchecked.", "properties": {"barrier for holes": {"bar": "missed, with an error in a change of 0.63 eV, where 0.5 was allowed and predicting no change gives 1.03", "least_change_taken_as_resolved": "0.65 eV"}}, "failed": {"barrier for electrons": "an error in a change of 1.63 eV, against a bar of 0.50 and 1.60 for predicting no change"}}, "known_limit": "Against 12 measured cases on GaN and SiC, ten of this method's conduction edges were within about 0.8 eV, as often high as low. MgO's was about 3 eV too low, and that of an oxide of Al and Ti 1.5 eV too high. So a change in the barrier for electrons between insulators was no better than predicting none. Where our DFT code holds a lanthanide's 4f shell in the core, it uses pslibrary's PAW files with an added f projector. That projector was set by agreement with VASP, so a repeat in VASP isn't wholly independent.", "caveats": ["The learned potential treated Nd as La. DFT has Nd with its 4f shell in the core, so the edges leave out any 4f levels.", "By our own rule, a cell is partly crystallised if its cations' strongest Bragg peak is over half a perfect crystal's. Glassy ones have 0.15 to 0.4 of it, and some lie between.", "The hybrid's gaps of these glasses can miss those of real films by about 2 eV either way. Silica's is 9.9 eV against a measured 8.9 (Afanas'ev and Stesmans, 2000), and MgO's barriers on GaN are 2.3 eV for holes and 0.1 for electrons, against a measured 1.2 and 2.8 (Supardan and colleagues, 2019)."], "quench_ps": 13.8, "partly_crystallised": false, "gap_ev": {"r2scan": 3.276, "hse06": 4.117, "dielectric_dependent_pbe0": 4.748, "dielectric_dependent_pbe0_with_vibrations": 4.87}, "cations": {"Nd": {"anions_around": 6.667, "median_bond_angstrom": 2.446}, "Sc": {"anions_around": 5.4, "median_bond_angstrom": 2.091}}, "largest_force_left_ev_angstrom": 0.049, "structure_from_learned_potential": {"lattice_angstrom": [[11.565, 0.0, 0.0], [0.0, 11.565, 0.0], [0.0, 0.0, 11.565]], "sites_fractional": [["Sc", 0.1941, 0.6132, 0.0744], ["Sc", 0.9266, 0.3454, 0.3948], ["Nd", 0.7433, 0.976, 0.0496], ["Sc", 0.4309, 0.1871, 0.5061], ["O", 0.1406, 0.0013, 0.7314], ["Sc", 0.9423, 0.4803, 0.6795], ["Sc", 0.4229, 0.4594, 0.1554], ["Sc", 0.9622, 0.9765, 0.3591], ["O", 0.3053, 0.468, 0.5606], ["O", 0.6718, 0.0345, 0.2375], ["O", 0.6279, 0.9182, 0.6905], ["Sc", 0.3267, 0.2037, 0.0107], ["O", 0.1046, 0.0262, 0.4822], ["Sc", 0.0473, 0.8968, 0.6164], ["N", 0.7239, 0.1578, 0.6876], ["O", 0.6058, 0.649, 0.9347], ["O", 0.9401, 0.1586, 0.3419], ["O", 0.1383, 0.9227, 0.9933], ["O", 0.9718, 0.0576, 0.0691], ["Sc", 0.2481, 0.0338, 0.6013], ["Sc", 0.9476, 0.2101, 0.1617], ["Sc", 0.6566, 0.6517, 0.1017], ["O", 0.0557, 0.7501, 0.7027], ["N", 0.8676, 0.8067, 0.9518], ["O", 0.4081, 0.4891, 0.9841], ["Sc", 0.7626, 0.0007, 0.619], ["Sc", 0.9131, 0.6422, 0.992], ["Sc", 0.1556, 0.0465, 0.1163], ["O", 0.5097, 0.2982, 0.6111], ["Nd", 0.2162, 0.819, 0.3662], ["Nd", 0.6216, 0.4125, 0.3308], ["O", 0.788, 0.403, 0.704], ["O", 0.284, 0.6795, 0.9398], ["O", 0.2648, 0.5357, 0.2177], ["O", 0.3255, 0.3132, 0.1364], ["O", 0.5376, 0.59, 0.2103], ["Nd", 0.2167, 0.6436, 0.6609], ["O", 0.1788, 0.3502, 0.3854], ["O", 0.3568, 0.8205, 0.1942], ["Sc", 0.7196, 0.6332, 0.5585], ["Nd", 0.5591, 0.0876, 0.8039], ["O", 0.7903, 0.0003, 0.4433], ["O", 0.4326, 0.4205, 0.342], ["O", 0.4498, 0.7931, 0.8124], ["Nd", 0.4706, 0.0473, 0.251], ["Nd", 0.0698, 0.3493, 0.8999], ["O", 0.1668, 0.1712, 0.9552], ["Sc", 0.7401, 0.1509, 0.348], ["O", 0.974, 0.1883, 0.8144], ["N", 0.9004, 0.5687, 0.8341], ["Sc", 0.7203, 0.5282, 0.8218], ["O", 0.5637, 0.1896, 0.3862], ["O", 0.1499, 0.6255, 0.4539], ["O", 0.7107, 0.6867, 0.7238], ["O", 0.2601, 0.8539, 0.5654], ["Sc", 0.4729, 0.4724, 0.6238], ["Sc", 0.1682, 0.1645, 0.3866], ["O", 0.5783, 0.3762, 0.1124], ["O", 0.8682, 0.8892, 0.237], ["O", 0.4229, 0.046, 0.6121], ["N", 0.5699, 0.9379, 0.9524], ["Sc", 0.3036, 0.5259, 0.3934], ["Sc", 0.6872, 0.3055, 0.6013], ["Sc", 0.7579, 0.3706, 0.0743], ["O", 0.334, 0.0535, 0.09], ["Sc", 0.8075, 0.2347, 0.8336], ["Sc", 0.0596, 0.0512, 0.8777], ["N", 0.0379, 0.6845, 0.1273], ["O", 0.9956, 0.3701, 0.5457], ["O", 0.5168, 0.8962, 0.3781], ["O", 0.3813, 0.6853, 0.4115], ["O", 0.9953, 0.3722, 0.2331], ["Sc", 0.7083, 0.878, 0.3291], ["O", 0.8919, 0.9111, 0.6855], ["Sc", 0.1689, 0.3617, 0.5686], ["Nd", 0.4751, 0.8331, 0.576], ["O", 0.7792, 0.2659, 0.2153], ["Sc", 0.4845, 0.7458, 0.2817], ["N", 0.8031, 0.546, 0.106], ["Sc", 0.1745, 0.3673, 0.2076], ["O", 0.4441, 0.2328, 0.8951], ["O", 0.4115, 0.6291, 0.6788], ["O", 0.5387, 0.4768, 0.7868], ["O", 0.7647, 0.3058, 0.4457], ["Sc", 0.5287, 0.3755, 0.9336], ["O", 0.6189, 0.4951, 0.5284], ["O", 0.1178, 0.4546, 0.7197], ["Sc", 0.8889, 0.7439, 0.7648], ["O", 0.2454, 0.2081, 0.5615], ["O", 0.1321, 0.1923, 0.2095], ["O", 0.9083, 0.3024, 0.0115], ["O", 0.8919, 0.6218, 0.5912], ["Sc", 0.9825, 0.6556, 0.4519], ["O", 0.006, 0.8251, 0.4493], ["O", 0.7173, 0.134, 0.9317], ["Nd", 0.3565, 0.8682, 0.9831], ["O", 0.1147, 0.4616, 0.0568], ["O", 0.3233, 0.0919, 0.3812], ["Sc", 0.6162, 0.8105, 0.8407], ["O", 0.1006, 0.9403, 0.2433], ["O", 0.7032, 0.3753, 0.9107], ["O", 0.6809, 0.7513, 0.4514], ["Sc", 0.4391, 0.6176, 0.8597], ["O", 0.8956, 0.5332, 0.3644], ["Sc", 0.9525, 0.5362, 0.2024], ["Sc", 0.993, 0.8594, 0.1029], ["O", 0.6372, 0.7977, 0.1886]]}, "structure_after_r2scan": {"lattice_angstrom": [[11.732, 0.215, 0.283], [0.215, 11.145, 0.171], [0.283, 0.171, 11.535]], "sites_fractional": [["Sc", 0.1695, 0.6167, 0.0571], ["Sc", 0.9029, 0.3459, 0.4016], ["Nd", 0.7576, 0.927, 0.0514], ["Sc", 0.4321, 0.1661, 0.4807], ["O", 0.1551, 0.0066, 0.7698], ["Sc", 0.9523, 0.4799, 0.6538], ["Sc", 0.4091, 0.4891, 0.1311], ["Sc", 0.9565, 0.9746, 0.3984], ["O", 0.3037, 0.4811, 0.5418], ["O", 0.6975, 0.0028, 0.2349], ["O", 0.6292, 0.9135, 0.7104], ["Sc", 0.3314, 0.2416, 0.0015], ["O", 0.1206, 0.0427, 0.5126], ["Sc", 0.0557, 0.9126, 0.6605], ["N", 0.7123, 0.1612, 0.7105], ["O", 0.5945, 0.6, 0.9071], ["O", 0.928, 0.1558, 0.3455], ["O", 0.1655, 0.9352, 0.0459], ["O", 0.9519, 0.0314, 0.0807], ["Sc", 0.2568, 0.0389, 0.6321], ["Sc", 0.9532, 0.2016, 0.1682], ["Sc", 0.6332, 0.6301, 0.0825], ["O", 0.0546, 0.7529, 0.7387], ["N", 0.8029, 0.7701, 0.9125], ["O", 0.3918, 0.4625, 0.9527], ["Sc", 0.7529, 0.0025, 0.6294], ["Sc", 0.9037, 0.6375, 0.9735], ["Sc", 0.2279, 0.0335, 0.1724], ["O", 0.5076, 0.3073, 0.5367], ["Nd", 0.23, 0.8574, 0.4054], ["Nd", 0.5989, 0.3882, 0.3354], ["O", 0.7859, 0.4394, 0.6427], ["O", 0.2718, 0.6879, 0.9319], ["O", 0.2405, 0.5503, 0.2026], ["O", 0.3327, 0.3253, 0.1489], ["O", 0.4553, 0.6699, 0.1078], ["Nd", 0.2093, 0.6512, 0.6471], ["O", 0.1989, 0.3604, 0.3752], ["O", 0.3476, 0.8709, 0.2184], ["Sc", 0.7397, 0.6057, 0.5383], ["Nd", 0.5686, 0.0628, 0.8467], ["O", 0.7812, 0.9984, 0.454], ["O", 0.4455, 0.5156, 0.302], ["O", 0.4581, 0.797, 0.819], ["Nd", 0.4966, 0.0284, 0.224], ["Nd", 0.0515, 0.3626, 0.8877], ["O", 0.1791, 0.2023, 0.9472], ["Sc", 0.7366, 0.1388, 0.3424], ["O", 0.9793, 0.1781, 0.8285], ["N", 0.9072, 0.5317, 0.8245], ["Sc", 0.7315, 0.5156, 0.7993], ["O", 0.5549, 0.179, 0.3439], ["O", 0.1424, 0.6478, 0.4393], ["O", 0.7137, 0.6727, 0.7083], ["O", 0.2597, 0.8572, 0.6017], ["Sc", 0.4684, 0.4805, 0.5959], ["Sc", 0.1714, 0.1705, 0.3927], ["O", 0.5843, 0.4388, 0.1086], ["O", 0.899, 0.8285, 0.3105], ["O", 0.4304, 0.0319, 0.5983], ["N", 0.5761, 0.897, 0.9926], ["Sc", 0.2859, 0.5458, 0.376], ["Sc", 0.6686, 0.3115, 0.6162], ["Sc", 0.7598, 0.3735, 0.0723], ["O", 0.367, 0.0732, 0.069], ["Sc", 0.8111, 0.204, 0.8518], ["Sc", 0.0835, 0.0655, 0.9194], ["N", 0.0117, 0.6911, 0.1096], ["O", 0.008, 0.3531, 0.5286], ["O", 0.5231, 0.8852, 0.3718], ["O", 0.3666, 0.7024, 0.4226], ["O", 0.9857, 0.3862, 0.2435], ["Sc", 0.7028, 0.8494, 0.3475], ["O", 0.8885, 0.9215, 0.6923], ["Sc", 0.1798, 0.3645, 0.5568], ["Nd", 0.4908, 0.8232, 0.5923], ["O", 0.7677, 0.2752, 0.2215], ["Sc", 0.4693, 0.7344, 0.2796], ["N", 0.7996, 0.5477, 0.0953], ["Sc", 0.1676, 0.3746, 0.2005], ["O", 0.468, 0.2324, 0.8957], ["O", 0.402, 0.6267, 0.6826], ["O", 0.5648, 0.4293, 0.7345], ["O", 0.7437, 0.2887, 0.4534], ["Sc", 0.5419, 0.3855, 0.9051], ["O", 0.6036, 0.5176, 0.4937], ["O", 0.1214, 0.4555, 0.7011], ["Sc", 0.8792, 0.741, 0.7409], ["O", 0.2671, 0.2074, 0.5499], ["O", 0.1321, 0.1888, 0.2098], ["O", 0.9102, 0.2909, 0.0228], ["O", 0.9133, 0.6416, 0.5846], ["Sc", 0.9775, 0.6972, 0.431], ["O", 0.0271, 0.8458, 0.4988], ["O", 0.7229, 0.0981, 0.9524], ["Nd", 0.3748, 0.8497, 0.008], ["O", 0.1213, 0.4528, 0.0389], ["O", 0.3141, 0.0808, 0.3441], ["Sc", 0.6317, 0.7808, 0.8456], ["O", 0.1, 0.9493, 0.2791], ["O", 0.7158, 0.3571, 0.9032], ["O", 0.6772, 0.7654, 0.4978], ["Sc", 0.4179, 0.6243, 0.8551], ["O", 0.8625, 0.5488, 0.3842], ["Sc", 0.9181, 0.5566, 0.2132], ["Sc", 0.0248, 0.8748, 0.1463], ["O", 0.6449, 0.732, 0.2273]]}, "run_times": ["r²SCAN and HSE06 on the channel's crystal in our DFT code (8 atoms): 8 s on 16 vCPUs (Intel Xeon).", "melt, quench and vibrations of the glass with PET-MAD, 6 runs (107 atoms): 1,344 to 2,649 s each on 4 vCPUs (AMD EPYC, Intel Xeon).", "r²SCAN relaxation of the glass in our DFT code, 6 runs (107 atoms): 160 to 1,058 s each on 16 vCPUs (AMD EPYC, Intel Xeon).", "levels of the glass in our DFT code, once with HSE06 and twice with dielectric-dependent PBE0, 6 runs (107 atoms): 272 to 706 s each on 16 vCPUs (AMD EPYC, Intel Xeon).", "melt and quench of the insulator on the channel with PET-MAD, 10 runs (279 atoms): 768 to 2,705 s each on 16 vCPUs (AMD EPYC, Intel Xeon).", "r²SCAN relaxation of the stack in our DFT code, 10 runs (375 atoms): 224 to 622 s each on 16 vCPUs (AMD EPYC, Intel Xeon)."]}